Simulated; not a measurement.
{"formula": "MgZr2Zn6", "space_group": "P6/mmm", "property": "plasma frequency and Fermi velocity", "method": {"name": "r²SCAN", "program": "The DFT code and BoltzTraP2 26.3.1", "known_error": "In our tests on 28 metals, its plasma frequencies missed the measured ones by 13% in the median and were mostly too high, most of all in the magnets Fe and FeSn, at 1.7 and 2.6 times the measured."}, "notes": ["BoltzTraP2 interpolated the bands from 756 irreducible k-points. The sums over the Fermi surface are at 300 K, without spin–orbit coupling. The plasma frequency is Drude's, unscreened. All electrons are taken to have one mean free path λ, which isn't calculated. Correlations that make electrons heavier are left out.", "These are the figures of the magnetic order that is given, and can change much with that order."], "caution": "The crystal's structure or ground state is in some doubt; see the notes after the results.", "structure": {"cell": {"a": 7.484, "c": 3.138}, "sites": [["Mg", "1a", 0, 0, 0], ["Zr", "2c", "1/3", "2/3", 0], ["Zn", "6k", 0.3337, 0, 0.5]], "relaxed_in": "r²SCAN", "starting_structure": "a calculated one from the Alexandria database"}, "values": {"plasma_frequency_eV": 3.79, "rms_fermi_velocity_1e5_m_per_s": 5.21, "resistivity_times_mean_free_path_1e-16_ohm_m2": 18.8, "lowest_plasma_frequency_eV": 3.29, "highest_plasma_frequency_eV": 4.64, "resistivity_times_mean_free_path_along_best_axis_1e-16_ohm_m2": 11.7, "resistivity_times_mean_free_path_along_worst_axis_1e-16_ohm_m2": 27.0}, "ground_state": {"method": "r²SCAN", "program": "dft", "energy_above_hull_meV_per_atom": 54, "magnetic_order": "antiferromagnetic"}, "notes_on_the_results": {"notes": ["The plasma frequency is 3.29 eV in the ab plane and 4.64 along c, with a root mean square of 3.79. On their own k-mesh, these sums have 0.34 states per eV and atom at the Fermi level.", "The resistivity times λ is 27.0 × 10⁻¹⁶ Ω m² in the ab plane and 11.7 along c, with a harmonic mean of 18.8.", "The remaining notes are on the crystal's structure and ground state.", "Only some starts reach its moments, and DFT often gives such a metal moments that the real one lacks, so this one's may not be real."]}, "run_times": {"this_property": ["r²SCAN single point with band energies, 7 runs (9 atoms, 784 k-points, spin-polarised): from 19 s (bands at 64 k-points) to 50 s (bands at 756 k-points) on 16 vCPUs (AMD EPYC), summing to 3.8 min.", "BoltzTraP2, band interpolation and Boltzmann transport, 4 runs (9 atoms): from 9 s (14 bands, 132 irreducible k-points) to 18 s (16 bands, 756 irreducible k-points) on 4 vCPUs (AMD EPYC), summing to 51 s.", "Together these used 65 vCPU-minutes."]}}